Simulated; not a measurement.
{"material": "amorphous SiO₂/largely crystalline HfO₂ with an oxide layer of 50% V and 50% Zr", "family": "dipole layers between amorphous silica and largely crystalline hafnia", "design": {"dopant": "V", "codopant": "Zr", "share": 50}, "added_cations_1e14_per_cm2": {"V": 3.63, "Zr": 3.63}, "method": "Learned potentials made this structure. NEP89 quenched the two films, and PET-MAD relaxed them, and then, with every mass set to 25 u, melted the middle of the stack at 5000 K, held it at 3200 K for 4.5 ps, cooled it to 1400 K in 9 ps and then to 100 K, and relaxed it. r²SCAN at 500 eV (PAW, Γ point, dipole correction) then relaxed it for up to 12 steps, towards 0.12 eV/Å. Atoms tagged 0 stayed where the potentials put them, and those tagged 2 moved as one body. The undoped stacks' and crystalline oxides' values were calculated beforehand in the DFT code, with the same PAW files. A threshold shift is the vacuum step of a blank, which is the same stack with a layer of HfO₂, less this stack's.", "check_against_measurements": "This method missed its check: for six elements, differences between mean shifts were 0.32 V off, where 0.25 was allowed and predicting no change gives 0.44. That supports a large change's direction, and not its size. The other quantities are unchecked. No measured shift was compared for V. No measured shift was compared for Zr.", "limits": "There is no silicon channel, gate metal or fixed charge, and the layer was put at the interface by hand. The potentials have no explicit long-range electrostatics. PET-MAD's energies favour large dipoles more than r²SCAN's do, so it probably exaggerates differences between layers. The slab's free faces can set its gap. The melt's height is fixed by an assumed volume for each oxide, which the added thickness mostly repeats.", "note": "This is one small glass. Its step scatters from glass to glass by 0.6 to 1.2 V, depending on the layer, so only the mean of many is a prediction. A state's shares are as the DFT code divides it among the atoms, and another division would give other shares.", "zero_of_the_shifts": "The blank only adds HfO₂ to HfO₂, which should shift nothing, yet its vacuum step lies 0.26 ± 0.05 V from that of the stack with no layer, for an unknown cause. So the zero of these shifts is unsure by about that much, and those from the blank were mostly more negative than the measured ones. This layer's mean shift is negative from the blank and positive from the stack with no layer, so the calculation doesn't show which way it moves a threshold.", "threshold_shift_of_all_cells_V": {"mean": -0.211, "standard_error": 0.069, "cells": 127, "mean_from_the_stack_with_no_layer": 0.052}, "r2SCAN": {"vacuum_step_hafnia_less_silica_eV": -1.037, "slab_gap_eV": 2.142, "highest_filled_state_shares": {"Si": 0.0, "O": 0.94, "Hf": 0.05, "Zr": 0.0, "V": 0.01}, "lowest_empty_state_shares": {"Si": 0.0, "O": 0.27, "Hf": 0.0, "Zr": 0.02, "V": 0.7}, "threshold_shift_V": -0.564, "largest_force_left_eV_per_angstrom": 0.118, "dopants": {"V": {"effective_coordination_number": 3.95, "oxygen_bond_angstrom": 1.72, "share_of_its_oxygens_on_Si": 0.06, "share_of_its_oxygens_on_Hf": 0.44}, "Zr": {"effective_coordination_number": 5.17, "oxygen_bond_angstrom": 2.066, "share_of_its_oxygens_on_Si": 0.16, "share_of_its_oxygens_on_Hf": 0.42}}, "Si_O_Si_bridges": 46, "oxygens_on_one_Si": 4, "O_O_bonds": 0}, "structure_from_the_learned_potentials": {"cell_angstrom": [10.5, 10.5, 30.0], "elements": "Si Si Si Si O Si O O O O O O O O Si O Si O O O O Si Si O Si O Si Si O Si O Si O O Si O O Si Si O Si O O O Si O Si O O O O O O O O Si O O O Si O O O O O O Si O O O Si O O O O Hf Hf Hf O O Hf O Hf O Hf O O Hf O O Hf Hf O O Hf Hf O O Hf Hf O O O O Hf O O Hf O Hf O O Hf O O O O O O O Hf O O O O Hf Hf O O O O O Hf Hf O O O O O O O O Hf Hf O O Zr O O O O V O O O O O V O O V Zr O Zr Zr V O O O O", "tags": "10110101010010101001100110010000001010010001110011011111001011010101111012222222211112211112212111111122111221212121221211121121221112221212222211111111111111111111111111", "positions_angstrom": [[5.515, 1.063, 11.244], [0.029, 0.477, 6.466], [2.97, 1.029, 12.982], [1.363, 1.094, 10.156], [0.359, 4.674, 5.826], [9.539, 2.627, 11.145], [9.82, 3.483, 7.848], [9.28, 1.206, 11.878], [0.684, 6.24, 8.036], [5.404, 2.593, 10.619], [0.181, 1.954, 5.814], [3.672, 9.9, 8.118], [10.103, 7.563, 10.23], [10.15, 7.222, 5.837], [4.639, 3.8, 9.793], [7.643, 7.976, 5.915], [10.304, 6.191, 9.373], [6.54, 6.491, 7.713], [8.519, 3.264, 5.546], [5.179, 0.068, 10.028], [1.123, 8.315, 12.226], [5.299, 6.483, 8.725], [2.772, 0.63, 7.516], [0.885, 2.463, 17.144], [8.386, 10.406, 11.508], [7.267, 3.893, 7.768], [9.726, 9.904, 8.986], [2.122, 5.137, 11.084], [4.418, 3.445, 8.217], [9.18, 8.419, 6.342], [9.658, 9.838, 5.666], [4.358, 3.107, 6.647], [4.987, 6.878, 5.635], [2.139, 1.494, 8.744], [10.408, 4.96, 12.942], [1.559, 10.446, 6.674], [6.902, 0.464, 11.863], [0.732, 6.16, 6.406], [6.57, 6.749, 6.125], [5.183, 7.979, 9.358], [3.713, 6.039, 6.297], [9.44, 8.628, 7.961], [3.912, 6.239, 7.901], [3.192, 4.044, 10.542], [4.292, 9.326, 9.517], [2.859, 6.572, 11.145], [8.556, 4.02, 8.723], [9.779, 0.637, 7.91], [2.73, 0.121, 14.344], [8.667, 9.953, 14.924], [2.232, 6.563, 5.904], [0.44, 2.399, 10.378], [5.431, 5.247, 9.796], [6.711, 1.298, 15.794], [8.43, 3.092, 10.044], [10.111, 7.866, 11.846], [7.074, 5.351, 5.475], [8.817, 5.601, 9.046], [10.39, 4.764, 14.526], [9.993, 3.36, 6.237], [0.734, 5.185, 10.243], [2.108, 0.884, 11.606], [3.708, 4.437, 5.949], [0.57, 10.173, 9.878], [3.584, 1.677, 6.558], [1.513, 4.873, 12.57], [7.146, 3.866, 6.143], [9.57, 3.788, 12.244], [3.16, 9.041, 10.639], [8.426, 10.092, 9.916], [2.689, 8.041, 11.836], [5.812, 2.971, 5.913], [2.553, 3.582, 19.048], [0.722, 6.661, 24.472], [7.726, 6.66, 24.465], [4.225, 0.042, 22.995], [5.975, 2.706, 24.095], [7.725, 0.044, 22.996], [5.975, 4.177, 22.702], [9.477, 6.705, 22.51], [9.474, 2.706, 24.102], [5.914, 8.31, 18.918], [4.26, 9.521, 19.139], [7.723, 2.721, 20.173], [0.66, 9.578, 19.266], [5.976, 6.704, 22.51], [9.476, 4.177, 22.711], [4.405, 4.365, 19.169], [3.442, 6.258, 18.486], [4.26, 5.568, 20.827], [7.63, 9.516, 19.193], [7.726, 5.292, 22.992], [7.721, 3.854, 24.522], [0.458, 2.742, 20.164], [0.725, 5.294, 22.998], [9.551, 8.834, 16.55], [4.306, 2.873, 20.666], [9.604, 8.256, 18.552], [0.66, 3.897, 18.478], [2.478, 1.879, 20.435], [3.644, 2.308, 16.13], [2.625, 7.343, 15.849], [2.472, 1.457, 22.513], [2.474, 9.43, 22.711], [9.303, 1.626, 20.468], [4.658, 4.657, 16.999], [2.371, 0.7, 18.775], [0.723, 0.044, 22.998], [5.977, 1.454, 22.512], [6.078, 6.929, 20.437], [2.471, 6.708, 22.514], [7.866, 8.048, 20.52], [4.225, 5.292, 22.994], [0.664, 9.933, 16.998], [4.227, 6.659, 24.468], [5.983, 0.274, 18.933], [9.474, 9.428, 22.706], [4.226, 3.851, 24.521], [4.092, 0.329, 20.76], [5.976, 9.426, 22.706], [6.0, 1.713, 20.336], [7.639, 0.242, 20.907], [7.777, 5.655, 20.982], [0.724, 1.411, 24.473], [3.712, 9.94, 16.876], [9.518, 6.666, 20.377], [2.475, 2.706, 24.098], [0.796, 0.324, 20.88], [7.723, 9.102, 24.523], [0.722, 9.104, 24.523], [0.811, 5.573, 20.699], [0.618, 8.068, 20.628], [2.477, 7.037, 20.374], [2.474, 7.956, 24.099], [4.226, 9.101, 24.522], [0.725, 3.854, 24.525], [2.411, 8.584, 18.978], [7.725, 1.411, 24.472], [4.216, 8.095, 20.682], [4.224, 1.409, 24.467], [2.475, 4.178, 22.709], [9.474, 1.457, 22.516], [5.975, 7.954, 24.095], [9.474, 7.955, 24.096], [5.008, 7.265, 16.36], [5.857, 9.343, 14.762], [2.119, 0.865, 16.768], [5.54, 2.768, 18.484], [8.009, 6.644, 17.068], [6.28, 5.5, 18.922], [5.169, 3.607, 14.537], [7.771, 5.296, 17.912], [9.017, 9.042, 12.182], [3.539, 8.21, 13.194], [10.282, 7.555, 15.368], [4.515, 0.925, 12.514], [7.553, 4.001, 16.796], [3.816, 6.227, 16.759], [2.728, 2.571, 13.543], [9.272, 5.08, 18.845], [3.546, 3.435, 14.813], [0.969, 6.023, 15.595], [0.994, 5.549, 17.441], [3.873, 8.881, 15.092], [5.862, 2.95, 16.54], [7.124, 10.16, 15.556], [9.361, 0.286, 18.977], [2.858, 4.959, 15.26], [7.565, 9.408, 17.069], [9.797, 6.436, 12.559]]}, "structure_after_r2SCAN": {"cell_angstrom": [10.5, 10.5, 30.0], "elements": "Si Si Si Si O Si O O O O O O O O Si O Si O O O O Si Si O Si O Si Si O Si O Si O O Si O O Si Si O Si O O O Si O Si O O O O O O O O Si O O O Si O O O O O O Si O O O Si O O O O Hf Hf Hf O O Hf O Hf O Hf O O Hf O O Hf Hf O O Hf Hf O O Hf Hf O O O O Hf O O Hf O Hf O O Hf O O O O O O O Hf O O O O Hf Hf O O O O O Hf Hf O O O O O O O O Hf Hf O O Zr O O O O V O O O O O V O O V Zr O Zr Zr V O O O O", "tags": "10110101010010101001100110010000001010010001110011011111001011010101111012222222211112211112212111111122111221212121221211121121221112221212222211111111111111111111111111", "positions_angstrom": [[5.508, 1.095, 11.232], [0.029, 0.477, 6.466], [2.984, 1.265, 12.9], [1.342, 1.135, 10.136], [0.359, 4.674, 5.826], [9.529, 2.641, 11.155], [9.82, 3.483, 7.848], [9.287, 1.204, 11.85], [0.684, 6.24, 8.036], [5.39, 2.609, 10.585], [0.181, 1.954, 5.814], [3.672, 9.9, 8.118], [10.108, 7.606, 10.188], [10.15, 7.222, 5.837], [4.615, 3.822, 9.787], [7.643, 7.976, 5.915], [10.298, 6.212, 9.365], [6.54, 6.491, 7.713], [8.519, 3.264, 5.546], [5.113, 0.043, 10.091], [1.091, 8.259, 12.234], [5.299, 6.483, 8.725], [2.772, 0.63, 7.516], [1.029, 2.894, 16.798], [8.375, 10.42, 11.48], [7.267, 3.893, 7.768], [9.726, 9.904, 8.986], [2.111, 5.185, 11.107], [4.418, 3.445, 8.217], [9.18, 8.419, 6.342], [9.658, 9.838, 5.666], [4.358, 3.107, 6.647], [4.987, 6.878, 5.635], [2.139, 1.494, 8.744], [10.321, 5.007, 12.946], [1.559, 10.446, 6.674], [6.903, 0.506, 11.833], [0.732, 6.16, 6.406], [6.57, 6.749, 6.125], [5.169, 7.976, 9.369], [3.713, 6.039, 6.297], [9.44, 8.628, 7.961], [3.912, 6.239, 7.901], [3.172, 4.085, 10.546], [4.257, 9.312, 9.511], [2.902, 6.585, 11.239], [8.556, 4.02, 8.723], [9.779, 0.637, 7.91], [2.669, 0.444, 14.281], [8.773, 10.269, 14.588], [2.232, 6.563, 5.904], [0.425, 2.442, 10.371], [5.43, 5.251, 9.794], [6.919, 1.78, 15.421], [8.419, 3.119, 10.061], [10.072, 7.871, 11.813], [7.074, 5.351, 5.475], [8.817, 5.601, 9.046], [10.342, 4.998, 14.543], [9.993, 3.36, 6.237], [0.736, 5.231, 10.248], [2.151, 0.968, 11.545], [3.708, 4.437, 5.949], [0.542, 10.213, 9.903], [3.584, 1.677, 6.558], [1.433, 4.959, 12.579], [7.146, 3.866, 6.143], [9.556, 3.755, 12.308], [3.02, 9.015, 10.501], [8.408, 10.112, 9.888], [2.662, 8.105, 11.795], [5.812, 2.971, 5.913], [2.702, 4.04, 18.676], [0.862, 7.141, 24.117], [7.866, 7.141, 24.11], [4.365, 0.522, 22.639], [6.114, 3.187, 23.74], [7.865, 0.524, 22.641], [6.114, 4.657, 22.347], [9.617, 7.186, 22.154], [9.614, 3.186, 23.746], [6.047, 8.789, 18.579], [4.377, 9.986, 18.806], [7.883, 3.195, 19.837], [0.78, 10.02, 18.936], [6.116, 7.185, 22.154], [9.615, 4.658, 22.356], [4.549, 4.806, 18.816], [3.592, 6.695, 18.144], [4.446, 6.022, 20.456], [7.749, 10.002, 18.884], [7.865, 5.772, 22.637], [7.861, 4.334, 24.167], [0.587, 3.218, 19.793], [0.865, 5.774, 22.642], [9.618, 9.122, 16.228], [4.449, 3.334, 20.293], [9.725, 8.669, 18.273], [0.809, 4.347, 18.123], [2.614, 2.328, 20.076], [3.774, 2.704, 15.854], [2.726, 7.755, 15.646], [2.611, 1.938, 22.157], [2.614, 9.91, 22.356], [9.452, 2.091, 20.124], [4.755, 5.043, 16.649], [2.466, 1.13, 18.437], [0.863, 0.524, 22.643], [6.116, 1.934, 22.157], [6.214, 7.398, 20.078], [2.611, 7.188, 22.159], [7.986, 8.533, 20.203], [4.365, 5.773, 22.638], [0.717, 10.311, 16.691], [4.366, 7.139, 24.113], [6.104, 0.755, 18.602], [9.614, 9.909, 22.351], [4.365, 4.332, 24.165], [4.204, 0.804, 20.414], [6.115, 9.906, 22.35], [6.159, 2.195, 19.995], [7.771, 0.732, 20.565], [7.911, 6.128, 20.605], [0.864, 1.892, 24.118], [3.847, 10.346, 16.628], [9.638, 7.156, 20.022], [2.614, 3.186, 23.743], [0.932, 0.803, 20.532], [7.863, 9.583, 24.167], [0.861, 9.584, 24.168], [0.937, 6.037, 20.292], [0.754, 8.541, 20.326], [2.598, 7.506, 20.029], [2.613, 8.437, 23.744], [4.365, 9.581, 24.167], [0.865, 4.334, 24.17], [2.528, 9.018, 18.64], [7.865, 1.892, 24.116], [4.342, 8.553, 20.331], [4.364, 1.89, 24.112], [2.615, 4.659, 22.354], [9.614, 1.937, 22.16], [6.115, 8.435, 23.74], [9.614, 8.436, 23.74], [5.141, 7.637, 15.981], [5.969, 9.781, 14.532], [2.162, 1.236, 16.426], [5.77, 3.266, 18.139], [8.263, 7.254, 16.594], [6.467, 6.054, 18.453], [5.248, 3.974, 14.194], [7.926, 5.88, 17.44], [8.984, 9.044, 12.132], [3.567, 8.499, 13.056], [10.471, 7.964, 14.976], [4.538, 1.04, 12.528], [7.642, 4.593, 16.338], [3.926, 6.62, 16.426], [2.804, 2.845, 13.338], [9.362, 5.582, 18.402], [3.645, 3.803, 14.541], [1.089, 6.398, 15.246], [1.148, 6.02, 17.104], [4.008, 9.245, 14.91], [6.038, 3.404, 16.196], [7.266, 10.609, 15.247], [9.493, 0.733, 18.655], [2.992, 5.387, 14.946], [7.701, 9.928, 16.777], [9.676, 6.434, 12.456]]}, "run_times": ["melt and quench of 2 cells with the learned potential PET-MAD, 64 runs (170 atoms): 2,926 to 6,431 s each on 4 vCPUs (AMD EPYC, Intel Xeon).", "r²SCAN relaxation, 128 runs (170 atoms): 110 to 1,240 s each on 16 vCPUs (AMD EPYC, Intel Xeon).", "HSE06 single point, 3 runs (170 atoms): 637 to 2,384 s each on 16 vCPUs (AMD EPYC, Intel Xeon)."]}